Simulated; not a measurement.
{"material": "ZrO2 with Ga on 12.5% of the cation sites and compensating vacancies on 3.12% of the O sites, as a (001) film at -2% biaxial strain", "wanted": "its permittivity, stiffness and piezoelectric constants", "series": ["ZrO2 with 2n Ga on cation sites and n anion vacancies, in a cell of 32 formula units, as a (001) film at -2% strain: the number n changes", "Fluorite oxides with 4 Ga on cation sites and 2 anion vacancies, in a cell of 32 formula units, as a (001) film at -2% strain: the host changes", "ZrO2 with 4 X on cation sites and 2 anion vacancies, in a cell of 32 formula units, as a (001) film at -2% strain: the element X changes", "ZrO2 with 4 Ga on cation sites and 2 anion vacancies, in a cell of 32 formula units, as a (001) film: the strain changes"], "method": "Plane-wave PAW DFT in our DFT code, at 0 K, in a neutral periodic cell of 32 formula units, Zr28Ga4O62, with a smooth cutoff centred at 570 eV (510 in HSE06). Structures were searched with the learned potential PET-MAD, and relaxed on the forces of r²SCAN+rVV10. The cations are in one fixed quasi-random arrangement. Vacancies and guest anions are on the lowest sites that a search of each stress-free phase found. The search for the tetragonal phase leans against forms in which Hf and Zr lose their eighth bond, so such a form can lie lower. The film is a bulk cell with no surfaces, whose plane is held at this strain from the same composition's stress-free polar phase (positive is tensile). It can stretch and shear out of that plane. The other phases are clamped to that plane, each in the lowest of the orientations that fit it best. One that wasn't found may last in an orientation that fits less well. Values in r²SCAN, PBEsol and LDA are each relaxed again in that functional, on its own lattice. Gaps are between the last filled and the first empty level on four k-points that include Γ, after a search for lower electronic states, and HSE06's are on the r²SCAN+rVV10 structures. Optical permittivities and Born charges are by perturbation theory, on k-points that our DFT code refines. The ions' harmonic response, the stiffness and the Berry phases are by finite differences on the k-point (¼, ¼, ¼).", "definitions": "Permittivities are relative and at fixed strain, stiffnesses are at fixed field, and piezoelectric constants are the proper ones. All are those of one domain, with no part from moving walls, hopping defects or a change of phase. Axes 1, 2 and 3 are x, y and z, which lie along or near each cell's a, b and c. In the polar phase a is the long axis, and c points along the polarisation as counted from the fluorite structure. The tetragonal phase has a cell like the fluorite's, and its fourfold axis is that of its largest shift, which is usually a. d33f is along the normal of the film, with the plane across it clamped. A mean is a third of the trace. Stiffnesses are the slopes of the stress in the strained state, and C13 is that of σ3. The effective polar frequency is that at which one vibration with all the Born charges' strength would give the ions' part of the permittivity. The shifts are means along axis 3, for a field or a strain along it, and linearity is tested only there. Coordinations are Hoppe's effective ones.", "known_errors": ["Mean errors of r²SCAN+rVV10 against measurements at room temperature, with marks that were set beforehand: monoclinic and polar fluorites' static permittivity, 17% on 4 values (mark 25%); bulk yttria-stabilised zirconia's static permittivity, 21% on 4 values (mark 20%) and 44% on 1 change with doping, which misses; doped tetragonal and cubic films' static permittivity, 41% on 6 values (mark 25%), which misses; yttria-stabilised zirconia's optical permittivity, 9% on 1 value (mark 10%).", "For HfO2 and its alloys alone, the sizes were off by these amounts: static permittivity −31 to +145% (8 values).", "For ZrO2 and its alloys alone, the sizes were off by these amounts: static permittivity −11 to +27% (6 values); optical permittivity +9% (1 value).", "Laboratories differ by up to about half on these permittivities. Stiffnesses, piezoelectric constants, strained films and uncompensated vacancies weren't checked against measurements.", "Against denser k-meshes, in one or two doped cells, the semilocal permittivities, stiffnesses and e33 moved by 0.2% at most, and the shears' e by under 2%, but the one k-point splits tetragonal HfO2's two equal principal values by up to 6%.", "In 16 polar cells VASP, along our DFT code's patterns of shifts, differed on average by 2.9% in the ions' part of ε33, 3.7% in e33 and 0.6% in C33.", "In 3 doped hafnias, the standard deviation between two or three quasi-random arrangements was 0 to 2% in the monoclinic phase's mean static permittivity, 1 to 5% in the polar one's, 18 to 39% in the tetragonal one's and 7 to 43% in e33.", "In 5 doped zirconias, the standard deviation between two or three quasi-random arrangements was 0 to 1% in the monoclinic phase's mean static permittivity, 1 to 10% in the polar one's, 2 to 7% in the tetragonal one's and 3 to 32% in e33."], "doubts": ["Some of these results are doubtful; see the notes after them."], "phases": {"polar orthorhombic (Pca2₁)": {"not_found": "It distorted past our own limits for counting it as that phase, or changed its variant. It ended 0.31 Å rms from the pure polar phase, with 4 atoms over 0.7 Å from its sites, and 33% of the way to the tetragonal phase."}, "tetragonal (P4₂/nmc)": {"orientation": "It has its fourfold axis along the film's normal.", "mean_static_permittivity": {"r²SCAN+rVV10": 28.0, "r²SCAN": 29.6, "PBEsol": 30.1, "LDA": 27.1}, "static_permittivity_normal_to_the_film": {"r²SCAN+rVV10": 24.5, "r²SCAN": 25.6, "PBEsol": 25.9, "LDA": 24.0}, "static_permittivity's_principal_values": {"r²SCAN+rVV10": [24.4, 28.1, 31.5], "r²SCAN": [25.6, 29.7, 33.5], "PBEsol": [25.8, 29.7, 34.8], "LDA": [23.9, 27.4, 30.0]}, "mean_optical_permittivity": {"r²SCAN+rVV10": 4.96, "r²SCAN": 4.94, "PBEsol": 5.41, "LDA": 5.38}, "gap_eV": {"r²SCAN+rVV10": 4.23, "r²SCAN": 4.24, "PBEsol": 3.68, "LDA": 3.72, "HSE06": 5.35}, "lattice_constants_A": {"r²SCAN+rVV10": [5.157, 4.942, 5.171], "r²SCAN": [5.177, 4.953, 5.183], "PBEsol": [5.144, 4.936, 5.158], "LDA": [5.087, 4.902, 5.117]}, "share_of_Hf_and_Zr_with_eight_bonds_of_those_that_vacancies_allow": {"r²SCAN+rVV10": 0.43, "r²SCAN": 0.43, "PBEsol": 0.43, "LDA": 0.48}, "what_explains_them_in_r²SCAN+rVV10": {"angles_deg": [89.3, 89.1, 90.0], "volume_per_cation_site_A3": 32.94, "density_g_per_cm3": 6.026, "by_element": {"Ga": {"coordination": 4.5, "bond_A": 1.921, "bader_charge_e": 1.98, "mean_born_charge_e": 3.36, "shift_against_O_pm_per_MV_per_cm": 0.63}, "Zr": {"coordination": 6.6, "bond_A": 2.139, "bader_charge_e": 2.69, "mean_born_charge_e": 5.33, "shift_against_O_pm_per_MV_per_cm": 0.78}, "O": {"coordination": 3.2, "bond_A": 2.11, "bader_charge_e": -1.34, "mean_born_charge_e": -2.62}}, "mean_stress_in_the_plane_GPa": -2.5, "anions'_mean_tetragonal_shift_along_a_b_c_A": [0.03, 0.06, 0.26], "vacancies'_and_guest_anions'_sites": [{"what": "anion vacancy", "bonded_sites": ["Ga", "Zr", "Zr", "Zr"], "nearest_dopant_A": 2.1, "nearest_vacancy_A": 3.3}, {"what": "anion vacancy", "bonded_sites": ["Ga", "Ga", "Zr", "Zr"], "nearest_dopant_A": 2.0, "nearest_vacancy_A": 3.3}], "effective_polar_frequency_per_cm": 278, "ions'_part_of_the_permittivity_33": {"linear": 19.6, "between fields of ±1 MV/cm": 19.7}}}, "monoclinic (P2₁/c)": {"orientation": "It has its long axis (when stress-free) along the film's normal and its twofold axis in the film's plane.", "mean_static_permittivity": {"r²SCAN+rVV10": 19.1, "r²SCAN": 19.3, "PBEsol": 19.8, "LDA": 18.8}, "static_permittivity_normal_to_the_film": {"r²SCAN+rVV10": 17.0, "r²SCAN": 17.0, "PBEsol": 17.4, "LDA": 16.7}, "static_permittivity's_principal_values": {"r²SCAN+rVV10": [16.7, 19.6, 20.9], "r²SCAN": [16.6, 20.0, 21.3], "PBEsol": [17.1, 20.5, 21.8], "LDA": [16.5, 19.3, 20.7]}, "mean_optical_permittivity": {"r²SCAN+rVV10": 4.81, "r²SCAN": 4.78, "PBEsol": 5.23, "LDA": 5.22}, "gap_eV": {"r²SCAN+rVV10": 4.2, "r²SCAN": 4.2, "PBEsol": 3.65, "LDA": 3.66, "HSE06": 5.29}, "lattice_constants_A": {"r²SCAN+rVV10": [5.157, 4.942, 5.308], "r²SCAN": [5.177, 4.953, 5.335], "PBEsol": [5.144, 4.936, 5.316], "LDA": [5.087, 4.902, 5.27]}, "what_explains_them_in_r²SCAN+rVV10": {"angles_deg": [97.7, 88.6, 90.0], "volume_per_cation_site_A3": 33.5, "density_g_per_cm3": 5.925, "by_element": {"Ga": {"coordination": 5.5, "bond_A": 1.977, "bader_charge_e": 2.02, "mean_born_charge_e": 3.59, "shift_against_O_pm_per_MV_per_cm": 0.66}, "Zr": {"coordination": 6.4, "bond_A": 2.118, "bader_charge_e": 2.67, "mean_born_charge_e": 5.23, "shift_against_O_pm_per_MV_per_cm": 0.49}, "O": {"coordination": 3.3, "bond_A": 2.097, "bader_charge_e": -1.34, "mean_born_charge_e": -2.59}}, "mean_stress_in_the_plane_GPa": -6.2, "vacancies'_and_guest_anions'_sites": [{"what": "anion vacancy", "bonded_sites": ["Ga", "Ga", "Zr", "Zr"], "nearest_dopant_A": 2.2, "nearest_vacancy_A": 2.9}, {"what": "anion vacancy", "bonded_sites": ["Ga", "Zr", "Zr"], "nearest_dopant_A": 2.1, "nearest_vacancy_A": 2.9}], "effective_polar_frequency_per_cm": 352, "ions'_part_of_the_permittivity_33": {"linear": 12.4, "between fields of ±1 MV/cm": 12.4}}}}, "changes": {"from": "ZrO2 with Ga on 12.5% of the cation sites and compensating vacancies on 3.12% of the O sites, as a (001) film at 0% biaxial strain", "the monoclinic phase's static permittivity normal to the film, with its long axis (when stress-free) along the film's normal and its twofold axis in the film's plane": {"r²SCAN+rVV10": 0.2, "r²SCAN": -0.1, "PBEsol": 0.0, "LDA": 0.2, "methods_agree_on_the_sign": "too close to tell"}}, "r²SCAN+rVV10_structure_of_the_tetragonal_phase": {"cell_A": [[10.313, 0.0, 0.0], [0.0, 9.884, 0.0], [0.159, 0.13, 10.339]], "fractional_positions": {"Ga": "0.9911 0.0027 0.0068; 0.4985 0.2673 0.2332; 0.5216 0.4640 0.4973; 0.7483 0.7351 0.4881", "Zr": "0.0117 0.4976 0.0048; 0.2329 0.2317 0.9936; 0.2287 0.7637 0.0038; 0.4764 0.9937 0.9821; 0.4991 0.5013 0.9846; 0.7519 0.2475 0.0041; 0.7572 0.7602 0.0118; 0.0049 0.2379 0.2485; 0.9942 0.7551 0.2547; 0.2710 0.0381 0.2642; 0.2513 0.4953 0.2614; 0.4875 0.7718 0.2258; 0.7367 0.0028 0.2592; 0.7555 0.4910 0.2295; 0.9958 0.9986 0.5031; 0.9797 0.4924 0.4895; 0.2516 0.2561 0.5083; 0.2483 0.7576 0.4722; 0.5162 0.9655 0.5214; 0.7459 0.2453 0.4900; 0.9805 0.2564 0.7469; 0.0283 0.7385 0.7358; 0.2276 0.0065 0.7429; 0.2447 0.4807 0.7531; 0.5020 0.2418 0.7610; 0.5163 0.7467 0.7530; 0.7621 0.9849 0.7573; 0.7658 0.5202 0.7577", "O": "0.1310 0.1201 0.1419; 0.1427 0.3771 0.1112; 0.1406 0.6293 0.1471; 0.0735 0.8621 0.0910; 0.3853 0.1458 0.1117; 0.4094 0.4174 0.1698; 0.4001 0.6618 0.0571; 0.3407 0.8954 0.1214; 0.6525 0.1803 0.1853; 0.6529 0.4116 0.0728; 0.6355 0.6494 0.1603; 0.6016 0.9168 0.1214; 0.8775 0.1116 0.1031; 0.8910 0.3649 0.1344; 0.8869 0.6185 0.1098; 0.8368 0.8512 0.1764; 0.1324 0.1229 0.3971; 0.1228 0.3703 0.3612; 0.1003 0.6276 0.3955; 0.1371 0.8762 0.3395; 0.3735 0.1962 0.3525; 0.3475 0.4453 0.4562; 0.3554 0.6607 0.3256; 0.3888 0.9127 0.3700; 0.6392 0.0878 0.4199; 0.6122 0.3979 0.3483; 0.6241 0.8275 0.3722; 0.8846 0.1122 0.3529; 0.8707 0.3644 0.3778; 0.8361 0.6171 0.3658; 0.8853 0.8567 0.4218; 0.1104 0.1383 0.6436; 0.0999 0.3908 0.6144; 0.1771 0.6379 0.6377; 0.1455 0.8850 0.5932; 0.3527 0.0747 0.5900; 0.3382 0.3211 0.6763; 0.4084 0.7953 0.5950; 0.5891 0.0720 0.6857; 0.5810 0.3099 0.5826; 0.6252 0.5897 0.5880; 0.6672 0.8428 0.6235; 0.8566 0.1211 0.5995; 0.8458 0.3747 0.6304; 0.8912 0.6322 0.6139; 0.9214 0.8978 0.6776; 0.0942 0.1092 0.8921; 0.1180 0.3569 0.8623; 0.1433 0.6087 0.8907; 0.1331 0.8609 0.8498; 0.3501 0.1153 0.8596; 0.3683 0.3674 0.9173; 0.4112 0.5825 0.7943; 0.3759 0.8590 0.8593; 0.5922 0.1500 0.9313; 0.6225 0.3865 0.8256; 0.6415 0.6318 0.8846; 0.6229 0.8787 0.8756; 0.8343 0.1566 0.8404; 0.8763 0.3983 0.8864; 0.8885 0.6529 0.8631; 0.8593 0.9102 0.9241"}}, "notes_on_the_results": {"doubts": ["In every method the tetragonal cell has distorted with the cell's own period, and only 43 to 48% of the Hf and Zr that could have eight bonds keep them. That can halve its permittivity."]}, "run_times": ["one phase's search with PET-MAD, and its r²SCAN+rVV10 relaxations in our DFT code, 3 runs (94 atoms): 1,206 to 1,935 s each on 4 vCPUs (AMD EPYC).", "one phase's search with PET-MAD, and its r²SCAN+rVV10 relaxations in our DFT code, 3 runs (94 atoms): 1,872 to 2,915 s each on 8 vCPUs (AMD EPYC).", "one phase's r²SCAN+rVV10 relaxations in our DFT code as a clamped film, with starts and steps from PET-MAD, 3 runs (94 atoms): 193 to 849 s each on 8 vCPUs (AMD EPYC, Intel Xeon).", "r²SCAN+rVV10 relaxations and responses to fields and strains, for 2 phases, in our DFT code (94 atoms): 6,405 s on 16 vCPUs (Intel Xeon).", "the phases relaxed again in r²SCAN, in our DFT code, with steps from PET-MAD (94 atoms): 117 s on 8 vCPUs (AMD EPYC).", "r²SCAN relaxations and responses to fields and strains, for 2 phases, in our DFT code (94 atoms): 1,019 s on 16 vCPUs (AMD EPYC).", "the phases relaxed again in PBEsol, in our DFT code, with steps from PET-MAD (94 atoms): 118 s on 8 vCPUs (Intel Xeon).", "PBEsol relaxations and responses to fields and strains, for 2 phases, in our DFT code (94 atoms): 573 s on 16 vCPUs (Intel Xeon).", "the phases relaxed again in LDA, in our DFT code, with steps from PET-MAD (94 atoms): 188 s on 8 vCPUs (Intel Xeon).", "LDA relaxations and responses to fields and strains, for 2 phases, in our DFT code (94 atoms): 1,252 s on 16 vCPUs (Intel Xeon).", "HSE06 single points in our DFT code, with a search for lower electronic states (94 atoms): 17 s on one H100."]}